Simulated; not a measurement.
{"formula": "Co2TaS3", "space_group": "P2_1/m", "property": "altermagnetism and spin splitting", "method": {"name": "r²SCAN+rVV10", "program": "dft", "known_error": "Its classing of a given order agreed with a second analysis for all 137 antiferromagnets in our tests, so it is as sure as the calculated order and structure."}, "notes": ["The values leave out spin–orbit coupling.", "The remaining notes are on the crystal's structure and ground state.", "r²SCAN+rVV10 can give a metal moments that are too large, or that the real one lacks, and can choose the wrong order.", "r²SCAN puts the magnetic metals Cr, Fe and Co too low in energy beside many of their compounds, so this crystal's energy above the hull may be too high."], "caution": "The crystal's structure or ground state is in some doubt; see the notes after the results.", "values": {"is_altermagnet": false, "largest_spin_moment_within_a_sphere_μB": 1.73}, "structure": {"cell": {"a": 6.594, "b": 3.498, "c": 9.228, "beta": 99.5}, "sites": [["Co", "2e", 0.0579, 0.25, 0.4258], ["Co", "2e", 0.6249, 0.25, 0.0797], ["Ta", "2e", 0.2076, 0.25, 0.7026], ["S", "2e", 0.5509, 0.25, 0.8289], ["S", "2e", 0.7327, 0.25, 0.4895], ["S", "2e", 0.9668, 0.25, 0.1727]], "relaxed_in": "r²SCAN+rVV10", "starting_structure": "a guess, made by putting other elements into a known structure and scaling its cell"}, "ground_state": {"method": "r²SCAN+rVV10", "program": "dft", "energy_above_hull_meV_per_atom": 173, "magnetic_order": "antiferromagnetic"}, "notes_on_the_results": {"notes": ["In the calculated order, spins are parallel out to 2.42 Å, and opposed in all of the Co2–Co2 pairs at 2.67 Å and in none of the Co1–Co1 pairs at 3.50 Å. An element's sites are numbered as they come in the structure. The real crystal's pattern can be another.", "It isn't an altermagnet, since a translation takes one spin's atoms to the other's, which makes the two spins' bands the same at every k-point. None of the orders that were searched is one.", "The remaining notes are on the crystal's structure and ground state.", "The ground state's bands, in r²SCAN+rVV10, touch or overlap only slightly, and that functional can close a real gap."]}}